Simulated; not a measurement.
{"formula": "Tl2MgCr3F12", "space_group": "R-3m", "property": "Bader charges", "method": {"name": "r²SCAN+U (U = 1 eV on Cr), with Bader's analysis of the density", "program": "our DFT code", "known_error": "In our tests on over 100 crystals, our DFT code's and VASP's mean charges of an element differed by 0.01 e in the median, and by about 0.3 e at most, in perchlorates, where our DFT code's match a calculation with all the electrons."}, "notes": ["A Bader charge is not an oxidation state: in a salt it's usually smaller, and in an alloy it also counts how the atoms share the space.", "Our own script averages the atoms' charges, and gives any maximum of the density on a bond between two like atoms of a non-metal or metalloid to those atoms.", "Electrons between the atoms, as in an electride, count as an atom's unless the density has a maximum there.", "The values leave out spin–orbit coupling.", "The remaining notes are on the crystal's structure and ground state.", "r²SCAN+U can choose the wrong magnetic order, or give one to a crystal that really has none."], "caution": "The crystal's structure or ground state is in some doubt; see the notes after the results.", "structure": {"cell": {"a": 7.395, "c": 17.624}, "sites": [["Tl", "6c", 0, 0, 0.3382], ["Mg", "3a", 0, 0, 0], ["Cr", "9d", 0.5, 0, 0.5], ["F", "18h", 0.1239, 0.8761, 0.1935], ["F", "18h", 0.1285, 0.8715, 0.9385]], "relaxed_in": "r²SCAN+U (U = 1 eV on Cr)", "starting_structure": "a calculated one from the Alexandria database"}, "values": {"mean_charges_e": {"Tl": 0.91, "Mg": 1.8, "Cr": 1.94, "F": -0.79}, "mean_basin_volumes_Å3": {"Tl": 34.4, "Mg": 4.4, "Cr": 8.1, "F": 14.7}}, "ground_state": {"method": "r²SCAN+U", "program": "our DFT code", "energy_above_hull_meV_per_atom": 9, "magnetic_order": "ferromagnetic", "kind_of_order_is_decided_in_this_method": false}, "notes_on_the_results": {"notes": ["The remaining notes are on the crystal's structure and ground state.", "The lowest calculated mixture of competing phases rests on the fitted energy of Cr, with which that metal's compounds are usually off by 0.1 eV for each of its atoms, and seldom by over 0.3. Alloys and other metal-rich compounds of Cr are left out in r²SCAN+U, and one of them might lower the mixture.", "The magnetic order is undecided, since the lowest states are too close to rank with confidence.", "The ground state's Fermi level lies about 0.2 eV above a gap of about 2.2 eV, with 1 electron between them for every 18 atoms.", "The crystal comes out as a metal with its U, which suits insulators: a U favours moments, and an order of charges or orbitals that would open a gap can be missed."]}, "run_times": {"this_property": ["Our DFT code, r²SCAN+U single point with Bader charges (18 atoms, 400 k-points, spin-polarised): 44 s on 16 vCPUs (Intel Xeon)."]}}